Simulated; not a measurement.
{"formula": "C5H5BO4", "space_group": "P2_1/c", "property": "relaxed structure and formation energy", "method": {"name": "r²SCAN+rVV10", "program": "dft", "known_error": "On molecular and organic crystals with hydrogen in our tests, none with a Hubbard U, it put 14 formation energies 0.1 eV per atom below their measured enthalpies, and made volumes 5% too small, on average. Its competing phases and elements may have used any of our builds. Put on one zero, their energies agreed within 0.13 meV per atom in nine of ten, but about one magnetic run in fifty ended in another state."}, "notes": ["A learned potential took the relaxation's first steps, and DFT finished it. No distortion of lower symmetry was looked for, except any that an order of spins or orbitals brings, so the crystal may be unstable against one.", "The hull is built from a list of measured and predicted phases of these elements, in the same method. Most of those were relaxed by a learned potential and then loosely by DFT, which in a few left the potential's cell as it was.", "The formation energy leaves out zero-point energy, which matters with so much hydrogen.", "The cohesive energy is relative to free atoms, and not to free molecules.", "An organic compound can lie far above the hull and still keep, since its bonds change only over high barriers.", "The groups are judged by their atoms' distances, and leave out bonds to metals.", "A label such as C1 counts that element's sites, in the structure's order.", "The formation energy is relative to graphite, H₂ molecules, α-rhombohedral B and O₂ molecules.", "Our list of phases has no other structure of this formula, so none was compared.", "In a crystal of molecules, the gap in r²SCAN+rVV10 was typically 35 to 45% narrower than by G₀W₀ in our tests."], "values": {"formation_energy_eV_per_atom": -0.668, "energy_above_hull_meV_per_atom": 308, "cohesive_energy_eV_per_atom": 5.2, "band_gap_eV": 2.67, "gap_is_direct": false, "least_direct_gap_eV": 2.69, "density_g_per_cm3": 1.66, "volume_Å3_per_atom": 9.32, "magnetic_order": "none", "covalent_groups_of_non_metals_per_formula_unit": {"C5H5BO4": 1}, "dimensions_of_bonding": 0, "is_polar": false, "nearest_neighbours_Å": {"H–O": 0.98, "C–H": 1.08, "C–O": 1.23, "C–C": 1.35, "B–O": 1.36}, "neighbours": {"C1 and C5": "1 H at 1.08 to 1.10 Å, 1 C at 1.35 to 1.44 Å and 1 O at 1.23 to 1.37 Å (C–C–O 110 to 123°)", "C2": "1 O at 1.36 Å, 1 C at 1.39 Å (O–C–C 108°) and 1 B at 1.56 Å", "C3": "1 H at 1.08 Å and 2 C at 1.35 and 1.43 Å (C–C–C 106°)", "C4": "3 C (1 at 1.39, 1 at 1.43 and 1 at 1.44 Å)", "H1, H3 and H5": "1 C at 1.08 to 1.10 Å", "H2 and H4": "1 O at 0.98 to 0.99 Å, facing 1 O at 1.67 to 1.73 Å (O–H···O 165 to 172°)", "B": "2 O at 1.36 Å (121° apart) and 1 C at 1.56 Å", "O1": "2 C at 1.36 and 1.37 Å (108° apart)", "O2 and O3": "1 H at 0.98 to 0.99 Å and 1 B at 1.36 Å", "O4": "1 C at 1.23 Å"}, "lowest_mixture_of_other_formulas": [{"formula": "H3BO3", "space_group": "P3_2", "share_of_atoms": 0.467, "formation_energy_eV_per_atom": -1.633, "structure_is_from": "the Materials Project"}, {"formula": "C", "share_of_atoms": 0.333}, {"formula": "H2O", "space_group": "R-3", "share_of_atoms": 0.2, "formation_energy_eV_per_atom": -1.067, "structure_is_from": "the Materials Project"}], "energy_above_that_mixture_meV_per_atom": 308}, "measured": ["Measured at 100 K: a = 3.660 Å, b = 14.252 Å, c = 11.447 Å and β = 98.09° (Zarychta et al., Acta Crystallographica E, 2004; COD 2204572). The relaxed volume is 5.3% smaller. In the measured cell, the relaxed fractional coordinates put every atom but H within 0.08 Å of its measured place, and every H within 0.18 Å. A measured place of H is often rough, above all where it was found with X-rays, which hardly see H and put it too near the atom that it is bonded to.", "Measured: volume 9.85 Å³/atom (100 K, diffraction).", "Measured: volume 10.04 Å³/atom (100 K, diffraction)."], "structure": {"cell": {"a": 3.566, "b": 14.152, "c": 11.149, "beta": 96.02}, "sites": [["C", "4e", 0.0606, 0.1321, 0.1908], ["C", "4e", 0.0854, 0.7427, 0.9236], ["C", "4e", 0.129, 0.5976, 0.411], ["C", "4e", 0.2228, 0.6778, 0.4861], ["C", "4e", 0.4133, 0.6786, 0.6066], ["H", "4e", 0.1898, 0.1006, 0.2729], ["H", "4e", 0.2272, 0.5391, 0.0782], ["H", "4e", 0.2004, 0.5247, 0.4295], ["H", "4e", 0.2359, 0.0959, 0.7028], ["H", "4e", 0.4558, 0.7483, 0.6491], ["B", "4e", 0.0816, 0.6347, 0.9522], ["O", "4e", 0.0873, 0.2284, 0.1847], ["O", "4e", 0.1048, 0.0721, 0.6258], ["O", "4e", 0.2686, 0.6057, 0.0579], ["O", "4e", 0.4784, 0.1064, 0.839]], "relaxed_in": "r²SCAN+rVV10", "before_relaxation": {"source": "a measured one from the Crystallography Open Database", "space_group": "P2_1/c", "cell": {"a": 3.66, "b": 14.252, "c": 11.447, "beta": 98.09}, "sites": [["C", "4e", 0.054, 0.1325, 0.1864], ["C", "4e", 0.0814, 0.7435, 0.9282], ["C", "4e", 0.1338, 0.599, 0.4141], ["C", "4e", 0.2209, 0.6785, 0.489], ["C", "4e", 0.4113, 0.6787, 0.6092], ["H", "4e", 0.163, 0.105, 0.2604], ["H", "4e", 0.199, 0.549, 0.079], ["H", "4e", 0.202, 0.5356, 0.4324], ["H", "4e", 0.221, 0.0964, 0.689], ["H", "4e", 0.452, 0.7415, 0.6519], ["B", "4e", 0.0706, 0.6363, 0.9563], ["O", "4e", 0.0886, 0.2284, 0.1808], ["O", "4e", 0.1145, 0.0744, 0.6207], ["O", "4e", 0.2527, 0.6078, 0.0612], ["O", "4e", 0.4718, 0.1075, 0.8389]]}}, "notes_on_the_results": {"notes": ["Its volume ends 5% smaller than in the measured structure from which it began. The calculation leaves out thermal and zero-point expansion.", "The strongest bonds, judged by their lengths, form separate C₅H₅BO₄ groups, and the shortest contact between those is H–O at 1.67 Å. Between atoms other than H it is O–O at 2.64 Å.", "The relaxed crystal is itself among the listed phases, and the Materials Project or the COD lists a sample in its space group.", "No moments survive from a start with parallel spins.", "The band gap is indirect, from Γ to the zone-boundary point k = (0.5, 0, 0). The least direct gap lies at Γ. Here k is in the reciprocal axes of the conventional cell."]}, "run_times": {"relaxation_and_ground_state": ["The learned potential PET-MAD, first guess at the structure, which DFT may not use (60 atoms): 26 s on 4 vCPUs (Intel Xeon).", "r²SCAN+rVV10 single point (60 atoms, 16 k-points, spin-polarised): 15 s on 16 vCPUs (Intel Xeon).", "r²SCAN+rVV10 relaxation, 3 runs (60 atoms): from 8 s (16 k-points, 2 steps) to 37 s (16 k-points, 15 steps) on 16 vCPUs (AMD EPYC), summing to 61 s.", "r²SCAN+rVV10 single point with band energies, 2 runs (60 atoms, 16 k-points): 14 s (bands at 10 k-points) and 16 s (bands at 55 k-points) on 16 vCPUs (AMD EPYC).", "Together these used 30 vCPU-minutes."]}}